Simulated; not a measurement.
{"formula": "CaPt4B", "space_group": "P6/mmm", "property": "optical response and colour of a metal", "method": {"name": "r²SCAN", "program": "dft", "known_error": "In our tests on 21 metals, its reflectance near 633 nm missed the measured one by 4 percentage points in the median, but by 19 to 28 in copper, TiN and AuAl₂, and in an earlier test by 38 in VN."}, "notes": ["The spectrum is that of independent particles, without local fields or spin–orbit coupling. The free electrons' damping isn't calculated, but taken as 0.1 eV. The transitions between bands are smeared by 0.1 eV, and their lifetimes, which would smooth peaks and dips, are left out.", "A reflectance is a flat surface's at normal incidence, and the colour is that of its mirror reflection in daylight. They and ε are means over polarisations. The film is free-standing and has that mean ε, and the sunlight is AM1.5G. The sphere is far smaller than the wavelength, and a value for a range is a mean over photon energy.", "The lowest plasmon is taken as the first energy at which ε₁ rises through zero with an ε₂ under 2, or under 5 if that zero is sharp. The strongest peak of energy loss can lie far higher. Over 8 eV ε₁ often grazes zero, so the plasmon can be many eV wide, and another zero could have counted. Its energy hasn't been tested against measurement."], "structure": {"cell": {"a": 5.453, "c": 7.552}, "sites": [["Ca", "1a", 0, 0, 0], ["Ca", "1b", 0, 0, 0.5], ["Pt", "2c", "1/3", "2/3", 0], ["Pt", "6i", 0.5, 0, 0.3019], ["B", "2d", "1/3", "2/3", 0.5]], "relaxed_in": "r²SCAN", "starting_structure": "a calculated one from the Open Quantum Materials Database"}, "values": {"unscreened_plasma_energy_of_free_electrons_eV": 4.49, "least_unscreened_plasma_energy_over_polarisations_eV": 4.01, "polarisation_of_plasmon_and_onset": "along c", "lowest_plasmon_eV": 19.77, "interband_onset_eV": null, "reflectance_percent": {"450 nm": 51, "550 nm": 57, "633 nm": 59, "650 nm": 59}, "permittivity_at_633_nm": {"ε1": -4.5, "ε2": 20}, "interband_ε2": {"0.5 eV": 59, "0.75 eV": 42, "1 eV": 36, "1.25 eV": 36, "1.5 eV": 25, "2 eV": 19, "3 eV": 13, "5 eV": 4.6}, "plasmonic_quality_−ε1/ε2_at_633_nm": 0.23, "colour_CIELAB": {"L*": 80, "a*": 1, "b*": 6, "C*": 6}, "sunlight_absorbed_by_an_opaque_piece_percent": 39, "daylight_through_a_10_nm_film_percent": 26, "width_of_hyperbolic_range_eV": 0.0, "absorption_of_a_small_sphere_in_water_um2_per_um3": {"400 to 700 nm": 16, "700 to 1350 nm": 5.0}, "mean_interband_ε2_from_800_to_2500_nm": 38}, "ground_state": {"method": "r²SCAN", "program": "dft", "energy_above_hull_meV_per_atom": 22, "magnetic_order": "none"}, "notes_on_the_results": {"notes": ["The free electrons' plasma energy is 4.49 eV (4.0 across c and 5.3 along c). The plasmon is given for light polarised along c, where the crystal conducts best. That polarisation's ε₁ first rises through zero at 5.21 eV, but with an ε₂ of 4.1 that is too damped to count as a plasmon. With such a loss a zero counts only if its width is under a fifth of its energy, and this one's width is 2.48 eV. The lowest zero that is sharp, or has little loss, is the plasmon at 19.77 eV.", "For light polarised along c, the ε₂ of the transitions between bands is already over 1 at 0.3 eV, the lowest energy that is looked at, so no onset is given. A clear window, in which it stays under 1 just above the plasmon, is looked for only where the plasmon lies under 5 eV.", "At 633 nm, by axis, ε is 1.3 + 20i across c and −16 + 19i along c. Depending on the polarisation, it reflects 53% across c and 72% along c, a contrast of 20 points by the unrounded values.", "Between 0.5 and 5 eV, a small sphere of it in water absorbs with its most prominent peak at 4.91 eV, where its cross-section for each volume is 87 μm² per μm³ and ε is −1.2 + 5.0i for the polarisation that absorbs most. The sphere's plasmon needs ε₁ near −3.5 and a small ε₂.", "From 2.45 eV to 3.12 eV, ε₁ is negative for one polarisation and positive for another, and that is the widest of several such stretches. But to count as hyperbolic it has to be larger in size than ε₂ in both, and no such range is 0.05 eV wide. Within that stretch it comes nearest at 2.77 eV, where ε is 1.4 + 14i across c and −7.2 + 12i along c."]}, "run_times": {"this_property": ["r²SCAN single point with independent-particle optics (12 atoms, 384 k-points, 196 bands, k·p interpolation between the k-points): 2.8 min on 4 vCPUs (AMD EPYC)."]}}